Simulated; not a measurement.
{"formula": "C13H10N2O4", "space_group": "P-1", "property": "refractive index and optical absorption", "method": {"name": "r²SCAN+rVV10 by independent particles, moved to HSE06's gap, without excitons, local fields, phonons or spin–orbit coupling", "program": "dft", "known_error": "In our tests on three crystals of molecules or rare-gas atoms the refractive index was 6 to 9% too high, partly because their relaxed cells are denser than the measured ones."}, "notes": ["Local fields, which are strong in a molecule or a molecular ion, would lower the index most along its bonds, and can halve the birefringence, though they hardly changed a carbonate's.", "The onsets rest on HSE06's gap, which is too narrow in such crystals, and leave out excitons, which lower a real edge and so take back much of that error, or reverse it. In our two tests, that gap lay 0.3 and 0.4 eV above the measured edge of absorption.", "Coordinates of k are in the reciprocal axes of the conventional cell.", "The remaining notes are on the crystal's structure and ground state.", "In a crystal of molecules, the gap in r²SCAN+rVV10 was typically 35 to 45% narrower than by G₀W₀ in our tests."], "structure": {"cell": {"a": 7.515, "b": 8.141, "c": 9.144, "alpha": 102.4, "beta": 92.67, "gamma": 96.05}, "sites": [["C", "2i", 0.0079, 0.3807, 0.1311], ["C", "2i", 0.0741, 0.7452, 0.9878], ["C", "2i", 0.0955, 0.5151, 0.7783], ["C", "2i", 0.2425, 0.0076, 0.5539], ["C", "2i", 0.2468, 0.8496, 0.5858], ["C", "2i", 0.2614, 0.7736, 0.0194], ["C", "2i", 0.2831, 0.0324, 0.4125], ["C", "2i", 0.2803, 0.5359, 0.8094], ["C", "2i", 0.2888, 0.7164, 0.4747], ["C", "2i", 0.3237, 0.9008, 0.2973], ["C", "2i", 0.3246, 0.7427, 0.3335], ["C", "2i", 0.361, 0.9144, 0.1391], ["C", "2i", 0.3607, 0.6625, 0.9279], ["H", "2i", 0.0331, 0.4192, 0.6838], ["H", "2i", 0.152, 0.3921, 0.152], ["H", "2i", 0.2102, 0.1133, 0.6381], ["H", "2i", 0.2166, 0.8313, 0.6961], ["H", "2i", 0.2906, 0.5909, 0.4967], ["H", "2i", 0.3316, 0.0357, 0.1191], ["H", "2i", 0.3523, 0.6369, 0.2464], ["H", "2i", 0.3626, 0.4544, 0.7392], ["H", "2i", 0.5048, 0.9097, 0.1274], ["H", "2i", 0.5052, 0.6791, 0.9493], ["O", "2i", 0.0172, 0.982, 0.1621], ["O", "2i", 0.1808, 0.2942, 0.4697], ["O", "2i", 0.2075, 0.2017, 0.9366], ["O", "2i", 0.3689, 0.2537, 0.2976], ["N", "2i", 0.046, 0.1516, 0.9233], ["N", "2i", 0.2767, 0.2042, 0.3908]], "relaxed_in": "r²SCAN+rVV10", "starting_structure": "a measured one from the Crystallography Open Database"}, "values": {"refractive_index_at_long_wavelengths": 1.87, "electronic_permittivity": 3.49, "refractive_index_at_589_nm": 1.95, "refractive_index_at_589_nm_by_polarisation": {"at 40° from c": 1.8, "at 47° from a": 1.88, "at 49° from b": 2.15}, "birefringence_at_long_wavelengths": 0.293, "birefringence_at_589_nm": 0.347, "abbe_number": 13, "onset_of_direct_absorption_at_1_per_μm_eV": 3.31, "onset_above_band_gap_eV": 0.12, "onset_of_direct_absorption_at_10_per_μm_eV": 3.64, "direct_absorption_at_589_nm_per_μm": 0, "efficiency_of_an_ideal_solar_cell_0.5_μm_thick_by_direct_absorption_percent": 2.1}, "ground_state": {"method": "r²SCAN+rVV10", "program": "dft", "energy_above_hull_meV_per_atom": 443, "magnetic_order": "none"}, "notes_on_the_results": {"notes": ["Every transition is moved up by 0.77 eV, which makes the least direct gap 3.22 eV, as in HSE06. The band gap in HSE06 is 3.19 eV, and without phonons nothing is absorbed between the two.", "The transition across r²SCAN+rVV10's least direct gap, at the zone-boundary point k = (0, 0, 0.5), is forbidden or nearly so: its Kane energy 2|p|²/m is under 0.01 eV. The first transition at that point whose mean Kane energy is 1 eV or more lies 0.86 eV higher.", "Some polarisation reaches 1 per μm at 3.26 eV, and at 3.70 eV all of them do, a spread of 0.44 eV. The first polarisation lies at 32° from c and the last at 36° from c, 60° apart.", "Up to 10 eV, the mean ε₂, smoothed by 0.1 eV, has peaks of 4.4 at 4.1 eV, 4.5 at 5.9 eV and 0.65 at 8.1 eV.", "Sunlight (AM1.5G) offers 1.1 mA/cm² above the band gap of 3.19 eV, of which a film 500 nm thick on a mirror, with no reflection at its front, absorbs 0.8. With only the radiative loss of a perfect absorber with that gap, a film's efficiency would be 2.1%.", "The remaining notes are on the crystal's structure and ground state.", "Its volume ends 7% smaller than in the measured structure from which it began. The calculation leaves out thermal and zero-point expansion."]}, "run_times": {"this_property": ["HSE06 single point with band energies (58 atoms, 18 k-points, bands at 7 k-points): 21 s on 32 vCPUs (AMD EPYC).", "r²SCAN+rVV10 single point with independent-particle optics (58 atoms, 36 k-points, 231 bands, k·p interpolation between the k-points): 45 s on 16 vCPUs (AMD EPYC).", "r²SCAN+rVV10 single point with independent-particle optics (58 atoms, 36 k-points, 1 k-point for the optics, 74 empty bands): 36 s on 16 vCPUs (AMD EPYC).", "Together these used 33 vCPU-minutes."]}}